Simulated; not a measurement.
{"formula": "CuMn2V3(PO4)6", "space_group": "P1", "property": "magnetic ground state among collinear orders", "method": {"name": "r²SCAN+U (U = 1.7 eV on Mn and 1 eV on V)", "program": "dft", "known_error": "On oxides and halides with a U in our tests, it told rightly whether a magnet has a net moment or is an antiferromagnet in 158 of 184, missed measured ordered moments by 0.3 μB on average, and gave an order to 10 of 11 that really have none. Its competing phases and elements may have used any of our builds. Put on one zero, their energies agreed within 0.13 meV per atom in nine of ten, but about one magnetic run in fifty ended in another state."}, "notes": ["The moments are spins alone, and a site's is that within a sphere whose radius is about 0.4 of its atom's shortest bond.", "A label such as Mn1 counts that element's sites, in the structure's order.", "r²SCAN binds monovalent Cu in oxides too weakly against divalent Cu and the metal, by about 0.1 eV for each Cu atom in our test against measurement. So it makes Cu₂O unstable against CuO and Cu, though the real one is stable.", "With a U, an order of the d orbitals can distort a crystal far more than it really does."], "caution": "Some of these results are doubtful; see the notes after them.", "structure": {"cell": {"a": 8.428, "b": 8.435, "c": 8.491, "alpha": 90.81, "beta": 119.24, "gamma": 119.08}, "sites": [["Cu", "1a", 0, 0, 0], ["Mn", "1a", 0.289, 0.8671, 0.1457], ["Mn", "1a", 0.2895, 0.3618, 0.6496], ["V", "1a", 0.0027, 0.5053, 0.5082], ["V", "1a", 0.5822, 0.7205, 0.2928], ["V", "1a", 0.5859, 0.2158, 0.7967], ["P", "1a", 0.0839, 0.9062, 0.6897], ["P", "1a", 0.0948, 0.4042, 0.9081], ["P", "1a", 0.4992, 0.8127, 0.6058], ["P", "1a", 0.5119, 0.3246, 0.4086], ["P", "1a", 0.7932, 0.607, 0.1103], ["P", "1a", 0.7976, 0.1098, 0.1918], ["O", "1a", 0.1026, 0.9079, 0.8778], ["O", "1a", 0.1138, 0.7512, 0.6429], ["O", "1a", 0.1264, 0.2491, 0.9579], ["O", "1a", 0.1265, 0.4389, 0.7426], ["O", "1a", 0.2687, 0.1019, 0.7113], ["O", "1a", 0.2691, 0.6003, 0.0736], ["O", "1a", 0.2949, 0.6181, 0.5622], ["O", "1a", 0.3596, 0.1368, 0.2491], ["O", "1a", 0.4743, 0.3056, 0.5705], ["O", "1a", 0.4803, 0.8117, 0.4147], ["O", "1a", 0.4871, 0.9847, 0.6527], ["O", "1a", 0.4915, 0.4884, 0.3486], ["O", "1a", 0.6138, 0.9418, 0.2025], ["O", "1a", 0.617, 0.4432, 0.9148], ["O", "1a", 0.6641, 0.6698, 0.1423], ["O", "1a", 0.6707, 0.1686, 0.0297], ["O", "1a", 0.6952, 0.8245, 0.7617], ["O", "1a", 0.7489, 0.3822, 0.4952], ["O", "1a", 0.8655, 0.8699, 0.525], ["O", "1a", 0.8689, 0.3614, 0.8495], ["O", "1a", 0.8849, 0.528, 0.2667], ["O", "1a", 0.9335, 0.0613, 0.1654], ["O", "1a", 0.9569, 0.2703, 0.3892], ["O", "1a", 0.9829, 0.7674, 0.1108]], "relaxed_in": "r²SCAN+U (U = 1.7 eV on Mn and 1 eV on V)", "starting_structure": "a calculated one from the Materials Project"}, "values": {"magnetic_order": "antiferromagnetic", "kind_of_order_is_decided_in_this_method": false, "net_moment_μB_per_formula_unit": 0.0, "site_moments_μB": {"Cu": [0.77, -0.77], "Mn1": [4.22, -4.22], "Mn2": [4.32, -4.32], "V2": [0.84, -0.84], "V1": [0.79, -0.79], "V3": [0.82, -0.82], "O24": [0.04, -0.04], "O1": [0.06, -0.06], "O22": [0.05, -0.05]}, "list_of_orders_from_another_structure_or_filling": [{"order": "spins opposed in all of the Cu–Mn pairs at 2.91 Å, all of the Mn–V pairs at 2.98 Å, none at 3.03 Å and all of the Cu–V pairs at 4.37 Å", "energy_meV_per_magnetic_atom": -21}, {"order": "spins opposed in none of the Cu–Mn pairs at 2.91 Å, all of the Mn–V pairs at 2.98 Å, none at 3.03 Å and all of the Cu–V pairs at 4.37 Å", "energy_meV_per_magnetic_atom": -21}, {"order": "spins opposed in all of the Cu–Mn pairs at 2.91 Å, all of the Mn–V pairs at 2.98 Å, none at 3.03 Å and none of the Cu–V pairs at 4.37 Å", "energy_meV_per_magnetic_atom": -20}, {"order": "the ground state's order (spins opposed in none of the Cu–Mn pairs at 2.91 Å, all of the Mn–V pairs at 2.98 Å, none at 3.03 Å and none of the Cu–V pairs at 4.37 Å)", "energy_meV_per_magnetic_atom": -20}, {"order": "Cu opposed to Mn and V (spins opposed in all of the Cu–Mn pairs at 2.91 Å, none of the Mn–V pairs at 2.98 Å, none at 3.03 Å and all of the Cu–V pairs at 4.37 Å)", "energy_meV_per_magnetic_atom": -6.6}, {"order": "Cu and Mn opposed to V (spins opposed in none of the Cu–Mn pairs at 2.91 Å, all of the Mn–V pairs at 2.98 Å, all at 3.03 Å and all of the Cu–V pairs at 4.37 Å)", "energy_meV_per_magnetic_atom": -0.8}, {"order": "parallel spins", "energy_meV_per_magnetic_atom": 0}, {"order": "Cu and V opposed to Mn (spins opposed in all of the Cu–Mn pairs at 2.91 Å, all of the Mn–V pairs at 2.98 Å, all at 3.03 Å and none of the Cu–V pairs at 4.37 Å)", "energy_meV_per_magnetic_atom": 3.9}]}, "ground_state": {"method": "r²SCAN+U", "program": "dft", "energy_above_hull_meV_per_atom": 31}, "notes_on_the_results": {"notes": ["By their coarse meshes of k-points, the list's energies can be several meV off.", "The runs in the list of orders had another structure, spin state or filling of the orbitals than the ground state, so their energies don't measure the coupling of its spins.", "The crystal's relaxation began in space group R3 with 36 atoms in the primitive cell, and didn't keep that symmetry.", "The magnetic order is undecided, since the lowest states are too close to rank with confidence. One of them has a net moment of 12.0 μB per formula unit, and the values are for another. Spins are parallel out to 2.91 Å, and opposed in all of the Mn2–V1 pairs at 2.97 Å and in none of the Mn1–V2 pairs at 3.03 Å.", "This is the lowest state found from 51 collinear starts. The list's distances and energies, per Cu or Mn or V atom, are from rougher runs with fewer k-points, on the structure to which parallel spins first relaxed. With the two compared states relaxed and with the full k-points, this state lies 2.1 meV per Cu or Mn or V atom below parallel spins. The order that is lowest in the list ends 0.8 meV per Cu or Mn or V atom above this one. The gap depends on the order: in r²SCAN+U and on the same k-points, another state, with a net moment of 12.0 μB per formula unit, has a gap that is 0.12 eV narrower. The list leaves out further states, from −19.9 up. In the list, the states at −6.6, −0.8, 0 and +3.9 are metals.", "Parallel spins gain 41 meV per Cu or Mn or V atom on leaving the crystal's symmetry, under which the electrons share a degenerate level's orbitals equally. That comes from filling some of those orbitals rather than others, together with the distortion, and mostly from the filling if the atoms hardly move. The comparison of the orders allows for it.", "The electrons with a U may settle in several states, and this is the lowest that a search found in this cell. The orbitals with a U have less symmetry than the starting structure, and the atoms were free to follow.", "The crystal has moments on Cu, which has no U, and in our tests on such compounds the gap in r²SCAN+U was typically a third of HSE06's."]}}